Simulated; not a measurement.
{"formula": "TlOsF6", "space_group": "R-3m", "property": "magnetic ground state among collinear orders", "method": {"name": "r²SCAN", "program": "dft", "known_error": "On insulators without a U in our tests, it told rightly whether a magnet has a net moment or is an antiferromagnet in 124 of 135, missed measured ordered moments by 0.4 μB on average, and gave an order to 9 of 22 that really have none. Its competing phases and elements may have used any of our builds. Put on one zero, their energies agreed within 0.13 meV per atom in nine of ten, but about one magnetic run in fifty ended in another state."}, "notes": ["The moments are spins alone, and a site's is that within a sphere whose radius is about 0.4 of its atom's shortest bond. That holds only a third to three quarters of a 4d or 5d ion's spin.", "The values with spin–orbit coupling rest on a further run, with no atom moved and the spins started along c. All the others leave it out.", "With spin–orbit coupling a gap in r²SCAN is usually too narrow, so it needn't be nearer the real one than the gap without.", "The magnetic orders were compared without spin–orbit coupling, which is strong on Os, and can change which is lowest."], "caution": "Some of these results are doubtful; see the notes after them.", "structure": {"cell": {"a": 5.524, "c": 15.351}, "sites": [["Tl", "3a", 0, 0, 0], ["Os", "3b", 0, 0, 0.5], ["F", "18h", 0.1601, 0.8399, 0.4281]], "relaxed_in": "r²SCAN", "starting_structure": "a calculated one from the Alexandria database"}, "values": {"magnetic_order": "antiferromagnetic", "kind_of_order_is_decided_in_this_method": true, "net_moment_μB_per_formula_unit": 0.0, "site_moments_μB": {"Os": [1.41, -1.41], "F": [0.12, -0.12]}, "with_spin_orbit": {"sizes_of_spin_moments_μB": {"Os": 1.36}}, "without_it_on_the_same_k_points": {"sizes_of_spin_moments_μB": {"Os": 1.41}}, "list_of_orders": [{"order": "the ground state's order (spins opposed in 2/3 of the Os–Os pairs at 5.52 Å and 1/3 at 6.03 Å)", "energy_meV_per_magnetic_atom": -2.8}, {"order": "spins opposed in 2/3 of the Os–Os pairs at 5.52 Å and 2/3 at 6.03 Å", "energy_meV_per_magnetic_atom": -2.0}, {"order": "spins opposed in none of the Os–Os pairs at 5.52 Å and all at 6.03 Å", "energy_meV_per_magnetic_atom": -0.4}, {"order": "parallel spins", "energy_meV_per_magnetic_atom": 0}]}, "ground_state": {"method": "r²SCAN", "program": "dft", "energy_above_hull_meV_per_atom": 30}, "notes_on_the_results": {"notes": ["By their coarse meshes of k-points, the list's energies can be several meV off.", "The crystal lies 30 meV per atom above another structure of this formula, one from our own calculations in space group R-3.", "Spins are opposed in 2/3 of the Os–Os pairs at 5.52 Å and in 1/3 at 6.03 Å. The spins form alternating (101) layers, 4.6 Å apart.", "This is the lowest state found from five collinear starts. The list's distances and energies, per Os, are from rougher runs with fewer k-points, on the structure relaxed from parallel spins. With the full k-points, and relaxed only where that promised a gain, this state lies 2.8 meV per Os below parallel spins. Relaxing this order promised next to no gain, so its structure is the one to which the parallel start relaxed. The list leaves out the state without moments, which lies at +1561.", "Without a U, the gap in r²SCAN of a compound with moments on an open d shell can be several times too narrow."]}}